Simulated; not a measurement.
{"material": "amorphous SiO₂/largely crystalline HfO₂ with an oxide layer of 50% Ba and 50% Dy", "family": "dipole layers between amorphous silica and largely crystalline hafnia", "design": {"dopant": "Dy", "codopant": "Ba", "share": 50}, "added_cations_1e14_per_cm2": {"Ba": 3.63, "Dy": 3.63}, "method": "Learned potentials made this structure. NEP89 quenched the two films, and PET-MAD relaxed them, and then, with every mass set to 25 u, melted the middle of the stack at 5000 K, held it at 3200 K for 4.5 ps, cooled it to 1400 K in 9 ps and then to 100 K, and relaxed it. r²SCAN in our DFT code at 500 eV (PAW, Γ point, dipole correction) then relaxed it for up to 12 steps, towards 0.12 eV/Å. Atoms tagged 0 stayed where the potentials put them, and those tagged 2 moved as one body. The undoped stacks' and crystalline oxides' values were calculated beforehand in our DFT code, with the same PAW files. A threshold shift is the vacuum step of a blank, which is the same stack with a layer of HfO₂, less this stack's. The learned potential is poor for open 4f shells, so it melted Y in place of Dy, and only the DFT relaxation tells the two apart. There Dy is trivalent, with its 4f electrons held in the core, so their levels are left out of the gap.", "check_against_measurements": "This method missed its check: for six elements, differences between mean shifts were 0.32 V off, where 0.25 was allowed and predicting no change gives 0.44. That supports a large change's direction, and not its size. The other quantities are unchecked. No measured shift was compared for Ba. Measured with Dy alone, in other stacks: about −0.25 V from a 1 nm cap, of which an unknown share reached the interface (Van Elshocht et al., Journal of Vacuum Science and Technology B 27, 209, 2009).", "limits": "There is no silicon channel, gate metal or fixed charge, and the layer was put at the interface by hand. The potentials have no explicit long-range electrostatics. PET-MAD's energies favour large dipoles more than r²SCAN's do, so it probably exaggerates differences between layers. The slab's free faces can set its gap. The melt's height is fixed by an assumed volume for each oxide, which the added thickness mostly repeats.", "note": "This is one small glass. Its step scatters from glass to glass by 0.6 to 1.2 V, depending on the layer, so only the mean of many is a prediction. A state's shares are as our DFT code divides it among the atoms, and another division would give other shares.", "caution": "Some of these results are doubtful; see the notes after them.", "zero_of_the_shifts": "The blank only adds HfO₂ to HfO₂, which should shift nothing, yet its vacuum step lies 0.26 ± 0.05 V from that of the stack with no layer, for an unknown cause. So the zero of these shifts is unsure by about that much, and those from the blank were mostly more negative than the measured ones.", "threshold_shift_of_all_cells_V": {"mean": -0.98, "standard_error": 0.08, "cells": 128, "mean_from_the_stack_with_no_layer": -0.715}, "r2SCAN": {"vacuum_step_hafnia_less_silica_eV": 0.26, "slab_gap_eV": 3.52, "highest_filled_state_shares": {"O": 0.94, "Si": 0.0, "Hf": 0.03, "Ba": 0.01, "Dy": 0.02}, "lowest_empty_state_shares": {"O": 0.63, "Si": 0.35, "Hf": 0.0, "Ba": 0.01, "Dy": 0.0}, "threshold_shift_V": -1.819, "largest_force_left_eV_per_angstrom": 2.45, "dopants": {"Ba": {"effective_coordination_number": 5.18, "oxygen_bond_angstrom": 2.704, "share_of_its_oxygens_on_Si": 0.57, "share_of_its_oxygens_on_Hf": 0.43}, "Dy": {"effective_coordination_number": 5.6, "oxygen_bond_angstrom": 2.286, "share_of_its_oxygens_on_Si": 0.15, "share_of_its_oxygens_on_Hf": 0.85}}, "Si_O_Si_bridges": 44, "oxygens_on_one_Si": 7, "O_O_bonds": 0}, "structure_from_the_learned_potentials": {"cell_angstrom": [10.5, 10.5, 30.0], "elements": "O O Si O O O O Si Si O O Si O O O Si O O Si Si Si O O Si O O O Si O O Si Si O O O O O Si Si O O O Si Si O O Si O O Si O O O O O O O O O Si O Si Si O O O O Si Si O O Si O Hf O Hf O Hf Hf O O Hf Hf O O O O Hf O O O O O O O Hf O Hf O Hf O Hf O O Hf O O Hf O O O Hf O Hf O O O O O Hf O O O Hf O O O O Hf Hf O Hf Hf Hf O O O Hf O O O O O Hf Ba O Dy Dy Ba Dy O O O Dy O O O Ba O O Ba O", "tags": "011101000101001110010010000011001100010010101110111010100001101011110111112211121121222211222112111112122111222222221111121112121221121222211222111111111111111111", "positions_angstrom": [[2.293, 9.936, 7.432], [7.797, 0.796, 10.376], [3.874, 7.258, 11.376], [3.049, 5.999, 10.755], [10.026, 10.475, 7.638], [8.741, 7.915, 11.79], [7.614, 9.796, 6.329], [3.198, 8.731, 6.838], [0.568, 2.601, 8.906], [4.176, 1.857, 12.862], [9.346, 1.275, 5.541], [5.305, 0.666, 12.482], [1.461, 1.271, 8.913], [9.196, 4.045, 5.672], [3.267, 4.29, 13.368], [6.216, 5.964, 10.046], [7.444, 5.137, 13.273], [6.15, 9.936, 8.484], [1.002, 10.329, 8.332], [0.501, 0.966, 13.067], [3.392, 6.002, 7.714], [3.493, 7.612, 7.991], [9.788, 5.504, 12.155], [0.441, 7.893, 6.038], [5.853, 1.203, 6.523], [0.282, 7.858, 7.68], [1.754, 5.787, 7.781], [6.083, 5.442, 6.98], [7.681, 5.687, 10.621], [5.265, 0.322, 10.878], [0.398, 6.431, 8.49], [9.341, 2.633, 6.462], [5.359, 4.691, 10.652], [3.107, 3.31, 10.938], [2.081, 8.043, 5.766], [0.166, 2.857, 7.364], [4.703, 9.292, 6.356], [3.78, 4.618, 10.284], [6.062, 10.117, 6.868], [10.09, 9.16, 5.457], [1.499, 2.336, 12.92], [6.029, 2.026, 8.984], [3.412, 5.82, 14.078], [9.2, 10.286, 6.232], [0.968, 9.476, 9.756], [0.299, 3.529, 10.068], [1.536, 9.102, 11.233], [9.614, 5.577, 7.894], [6.804, 1.407, 12.688], [2.973, 2.924, 12.517], [9.552, 1.205, 12.347], [6.267, 6.156, 8.423], [5.415, 7.257, 10.745], [4.55, 5.86, 6.513], [5.079, 9.921, 13.421], [10.116, 6.56, 5.526], [7.469, 5.895, 6.207], [5.995, 3.833, 6.984], [8.076, 2.392, 7.441], [6.316, 0.579, 9.673], [4.029, 6.911, 12.957], [9.087, 5.544, 6.318], [8.128, 1.674, 11.721], [3.85, 4.76, 8.684], [1.423, 10.377, 12.257], [0.831, 7.883, 12.037], [3.114, 8.654, 11.114], [10.025, 7.034, 11.503], [6.465, 2.39, 7.466], [8.257, 3.277, 11.572], [0.133, 6.669, 10.016], [8.266, 4.876, 11.928], [7.982, 7.653, 19.423], [10.131, 8.538, 19.372], [4.71, 0.575, 22.534], [8.202, 1.837, 24.113], [10.122, 9.879, 20.829], [1.206, 5.829, 20.38], [4.429, 5.973, 20.481], [6.448, 2.988, 24.542], [4.984, 7.55, 19.214], [5.605, 1.139, 17.289], [9.949, 4.422, 23.01], [2.911, 1.772, 19.788], [4.71, 5.824, 22.528], [9.956, 0.546, 24.487], [1.199, 0.58, 22.529], [4.704, 7.084, 24.11], [1.327, 9.824, 18.839], [5.452, 3.151, 17.046], [9.958, 8.237, 24.54], [8.206, 8.553, 22.726], [4.707, 8.551, 22.721], [3.021, 9.886, 20.856], [9.487, 5.763, 18.517], [4.703, 1.837, 24.113], [6.194, 9.84, 20.816], [6.515, 9.016, 19.019], [9.473, 2.677, 16.911], [6.269, 3.966, 18.733], [8.118, 3.797, 19.419], [1.2, 1.837, 24.112], [1.31, 4.538, 18.761], [1.199, 3.304, 22.72], [1.202, 7.088, 24.106], [4.64, 10.076, 18.64], [10.062, 7.079, 20.79], [9.953, 3.559, 18.628], [6.459, 0.546, 24.484], [4.702, 3.298, 22.718], [2.952, 5.795, 24.472], [9.955, 9.674, 23.013], [8.198, 5.83, 22.529], [2.951, 4.418, 23.008], [8.2, 3.303, 22.722], [1.194, 5.828, 22.526], [6.936, 5.45, 17.466], [7.304, 0.138, 18.169], [1.196, 7.306, 18.802], [8.422, 6.921, 17.222], [2.84, 7.215, 20.568], [2.953, 8.235, 24.538], [4.394, 4.954, 18.669], [4.589, 0.713, 20.414], [6.65, 8.063, 16.935], [6.453, 5.795, 24.486], [3.735, 1.182, 16.592], [6.453, 8.236, 24.543], [2.96, 8.564, 19.037], [6.458, 9.67, 23.016], [8.21, 0.579, 22.531], [1.241, 0.68, 20.368], [8.468, 5.78, 20.377], [6.451, 4.422, 23.012], [6.368, 5.14, 20.624], [9.95, 2.988, 24.54], [2.953, 0.545, 24.48], [8.204, 7.084, 24.114], [2.952, 2.986, 24.538], [2.934, 4.685, 20.94], [10.06, 4.546, 20.876], [1.205, 8.554, 22.716], [9.949, 5.796, 24.482], [2.956, 9.67, 23.013], [0.019, 4.072, 14.619], [9.392, 8.802, 17.475], [1.314, 6.196, 16.817], [5.037, 6.61, 17.077], [2.856, 9.863, 15.116], [3.033, 3.158, 17.862], [1.927, 4.146, 16.327], [9.734, 6.279, 15.901], [4.657, 5.721, 15.105], [8.834, 0.588, 16.625], [0.284, 0.666, 14.619], [5.598, 2.081, 19.296], [3.119, 7.82, 17.115], [6.024, 3.429, 14.567], [0.067, 1.922, 19.457], [2.04, 6.366, 14.662], [6.859, 7.823, 13.347], [6.929, 1.123, 15.783]]}, "structure_after_r2SCAN": {"cell_angstrom": [10.5, 10.5, 30.0], "elements": "O O Si O O O O Si Si O O Si O O O Si O O Si Si Si O O Si O O O Si O O Si Si O O O O O Si Si O O O Si Si O O Si O O Si O O O O O O O O O Si O Si Si O O O O Si Si O O Si O Hf O Hf O Hf Hf O O Hf Hf O O O O Hf O O O O O O O Hf O Hf O Hf O Hf O O Hf O O Hf O O O Hf O Hf O O O O O Hf O O O Hf O O O O Hf Hf O Hf Hf Hf O O O Hf O O O O O Hf Ba O Dy Dy Ba Dy O O O Dy O O O Ba O O Ba O", "tags": "011101000101001110010010000011001100010010101110111010100001101011110111112211121121222211222112111112122111222222221111121112121221121222211222111111111111111111", "positions_angstrom": [[2.293, 9.936, 7.432], [7.914, 0.899, 10.282], [4.081, 7.271, 11.418], [3.216, 6.017, 10.825], [10.026, 10.475, 7.638], [8.832, 7.976, 11.663], [7.614, 9.796, 6.329], [3.198, 8.731, 6.838], [0.568, 2.601, 8.906], [4.355, 1.844, 12.784], [9.346, 1.275, 5.541], [5.465, 0.634, 12.463], [1.461, 1.271, 8.913], [9.196, 4.045, 5.672], [3.586, 4.268, 13.313], [6.349, 5.983, 10.038], [7.505, 5.4, 13.156], [6.15, 9.936, 8.484], [1.002, 10.329, 8.332], [0.72, 1.027, 12.924], [3.392, 6.002, 7.714], [3.493, 7.612, 7.991], [9.897, 5.591, 12.122], [0.441, 7.893, 6.038], [5.853, 1.203, 6.523], [0.282, 7.858, 7.68], [1.754, 5.787, 7.781], [6.083, 5.442, 6.98], [7.843, 5.628, 10.484], [5.403, 0.251, 10.875], [0.398, 6.431, 8.49], [9.341, 2.633, 6.462], [5.49, 4.697, 10.609], [3.244, 3.31, 10.878], [2.081, 8.043, 5.766], [0.166, 2.857, 7.364], [4.703, 9.292, 6.356], [3.904, 4.648, 10.282], [6.062, 10.117, 6.868], [10.09, 9.16, 5.457], [1.693, 2.402, 12.826], [6.029, 2.026, 8.984], [3.747, 5.79, 14.056], [9.2, 10.286, 6.232], [1.064, 9.444, 9.728], [0.258, 3.515, 10.07], [1.696, 9.111, 11.198], [9.614, 5.577, 7.894], [6.975, 1.333, 12.611], [3.189, 2.936, 12.458], [9.742, 1.213, 12.227], [6.267, 6.156, 8.423], [5.58, 7.277, 10.719], [4.55, 5.86, 6.513], [5.215, 9.96, 13.474], [10.116, 6.56, 5.526], [7.469, 5.895, 6.207], [5.995, 3.833, 6.984], [8.076, 2.392, 7.441], [6.403, 0.589, 9.659], [4.348, 6.902, 12.976], [9.087, 5.544, 6.318], [8.283, 1.704, 11.679], [3.85, 4.76, 8.684], [1.634, 10.454, 12.116], [0.932, 7.943, 12.021], [3.265, 8.632, 11.123], [10.127, 7.112, 11.468], [6.465, 2.39, 7.466], [8.348, 3.33, 11.75], [0.251, 6.67, 10.014], [8.375, 4.979, 11.891], [8.871, 8.064, 19.074], [10.989, 9.03, 19.084], [5.681, 1.036, 22.279], [9.173, 2.298, 23.858], [11.074, 10.427, 20.502], [2.146, 6.388, 20.191], [5.396, 6.309, 20.209], [7.419, 3.449, 24.286], [5.902, 7.887, 18.874], [6.402, 1.51, 17.072], [10.919, 4.884, 22.755], [3.974, 2.269, 19.684], [5.68, 6.286, 22.273], [10.926, 1.008, 24.232], [2.17, 1.042, 22.274], [5.675, 7.546, 23.855], [2.319, 10.327, 18.515], [6.546, 3.486, 16.797], [10.929, 8.699, 24.285], [9.176, 9.014, 22.471], [5.678, 9.013, 22.466], [3.944, 10.336, 20.598], [10.471, 6.201, 18.1], [5.674, 2.298, 23.858], [7.148, 10.216, 20.566], [7.357, 9.381, 18.826], [9.982, 2.864, 16.64], [7.289, 4.286, 18.473], [9.192, 4.23, 19.048], [2.171, 2.299, 23.856], [2.368, 5.245, 18.552], [2.17, 3.766, 22.465], [2.172, 7.549, 23.851], [5.489, 10.466, 18.412], [10.92, 7.57, 20.474], [10.997, 3.982, 18.023], [7.43, 1.008, 24.229], [5.673, 3.76, 22.463], [3.923, 6.256, 24.217], [10.926, 10.136, 22.758], [9.169, 6.292, 22.274], [3.922, 4.879, 22.752], [9.171, 3.765, 22.467], [2.165, 6.289, 22.271], [7.797, 5.889, 17.311], [8.081, 0.417, 17.858], [2.078, 7.852, 18.603], [9.169, 7.37, 16.894], [3.849, 7.643, 20.315], [3.923, 8.696, 24.283], [5.328, 5.223, 18.437], [5.564, 1.14, 20.208], [7.433, 8.31, 16.307], [7.424, 6.256, 24.231], [4.443, 1.808, 16.499], [7.423, 8.698, 24.288], [3.883, 8.976, 18.787], [7.429, 10.132, 22.76], [9.181, 1.041, 22.276], [2.244, 1.111, 20.088], [9.443, 6.12, 20.055], [7.422, 4.883, 22.757], [7.348, 5.485, 20.367], [10.921, 3.45, 24.285], [3.923, 1.007, 24.225], [9.175, 7.546, 23.859], [3.922, 3.448, 24.283], [3.89, 5.117, 20.703], [11.05, 5.037, 20.63], [2.176, 9.016, 22.461], [10.92, 6.258, 24.227], [3.926, 10.132, 22.758], [0.244, 4.407, 14.476], [10.297, 9.204, 17.154], [1.848, 6.523, 16.75], [5.819, 6.863, 16.84], [3.253, 10.38, 15.384], [3.686, 3.564, 17.917], [1.754, 4.198, 16.551], [10.345, 6.688, 15.528], [4.879, 5.639, 15.186], [9.502, 0.816, 16.219], [0.563, 0.732, 14.478], [6.626, 2.416, 19.098], [3.98, 8.204, 16.866], [6.295, 3.464, 14.302], [1.537, 2.569, 18.915], [2.339, 6.235, 14.591], [7.138, 8.059, 13.461], [7.519, 1.291, 15.438]]}, "notes_on_the_results": {"known_limit": "Where our DFT code holds a lanthanide's 4f shell in the core, it uses pslibrary's PAW files with an added f projector. That projector was set by agreement with VASP, so a repeat in VASP isn't wholly independent. "}, "run_times": ["melt and quench of 2 cells with the learned potential PET-MAD, 64 runs (162 atoms): 2,044 to 5,319 s each on 4 vCPUs (AMD EPYC, Intel Xeon).", "r²SCAN relaxation in our DFT code, 128 runs (162 atoms): 120 to 1,355 s each on 16 vCPUs (AMD EPYC, Intel Xeon).", "HSE06 single point in our DFT code, 4 runs (162 atoms): 487 to 841 s each on 16 vCPUs (AMD EPYC)."]}